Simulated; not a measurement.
{"formula": "Mg3Au4Al7", "space_group": "C2/m", "property": "orbital make-up of the electronic states", "method": {"name": "r²SCAN, with Löwdin's projections of the states", "program": "our DFT code", "known_error": "In our tests on 61 crystals, our DFT code and VASP agreed within 0.05 eV on a centre and 1 point on a share nine times in ten, but another choice of orbitals often changes a share by 10 to 60% of itself, and typically moves a centre by 0.1 eV, or by 0.3 for an early metal's d and 0.7 for a metal's p."}, "notes": ["Our DFT code projects the states on free atoms' orbitals, made orthogonal by Löwdin's method, and our own script averages over energy, so counts and shares are approximate.", "A shell's centre is the mean energy of the middle 80% of its filled states, over all its element's atoms, and its marks are the means around their 10% and 90% points. Its count includes its share of the bonds, so a formally empty shell has one too.", "Energies are from the Fermi level, and states are counted down to −12 eV, or −17 for Al 3p. A shell may have gaps between its marks, so its centre is a mean and needn't be a level. Weight in a distant band can pull a mark far out, and the centre too.", "Densities of states are of both spins, and are converged to about 5%, except beside narrow peaks and in dips. Those at the Fermi level are averaged over about 0.1 eV, so beside a steep edge they take in its tail.", "The rest of the states lies in shells that aren't named, such as most elements' outer s, or in no orbital, as between the atoms. Most metals' empty p shells aren't projected on, so their neighbours' counts and shares take in part of that weight.", "These states are calculated without spin–orbit coupling, which would split Au 5d."], "values": {"filled_shells": {"Au 5d": {"electrons_per_atom": 9.6, "centre_eV": -6.02, "lower_mark_eV": -7.0, "upper_mark_eV": -4.6}, "Al 3p": {"electrons_per_atom": 2.5, "centre_eV": -4.0, "lower_mark_eV": -8.2, "upper_mark_eV": -0.7}}, "states_at_the_fermi_level_per_eV_per_atom": 0.27, "mean_states_per_eV_per_atom_in_ranges_from_the_fermi_level": {"−1.5 to 0 eV": 0.32, "−0.3 to 0 eV": 0.28, "0 to 0.3 eV": 0.27, "0 to 1.5 eV": 0.3}, "shares_at_the_fermi_level_percent": {"Al 3p": 55, "Au 5d": 7, "the rest": 38}, "states_at_the_fermi_level_per_eV_per_atom_of_its_element": {"Au 5d": 0.061, "Al 3p": 0.29}}, "structure": {"cell": {"a": 14.834, "b": 4.124, "c": 9.746, "beta": 123.13}, "sites": [["Mg", "2a", 0, 0, 0], ["Mg", "4i", 0.3102, 0, 0.3046], ["Au", "4i", 0.1121, 0, 0.8233], ["Au", "4i", 0.3348, 0, 0.7405], ["Al", "2c", 0, 0, 0.5], ["Al", "4i", 0.1654, 0, 0.4322], ["Al", "4i", 0.3227, 0, 0.988], ["Al", "4i", 0.4843, 0, 0.6813]], "relaxed_in": "r²SCAN", "starting_structure": "a calculated one from the Alexandria database"}, "ground_state": {"method": "r²SCAN", "program": "our DFT code", "energy_above_hull_meV_per_atom": 77, "magnetic_order": "none"}, "notes_on_the_results": {"notes": ["Within 1.5 eV of the Fermi level the density of states, per eV and atom and averaged over about 0.1 eV, is highest (0.37) at −1.45 eV. Within 1.5 eV of the Fermi level it is lowest (0.27) at the Fermi level."]}, "run_times": {"this_property": ["Our DFT code, r²SCAN single point with density of states (14 atoms, 9×9×9 k-mesh, 17×17×17 k-mesh for the density of states): 2.4 min on 16 vCPUs (AMD EPYC)."]}}